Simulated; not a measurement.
{"formula": "Rh5Al6", "space_group": "Immm", "property": "optical response and colour of a metal", "method": {"name": "r²SCAN", "program": "dft", "known_error": "In our tests on 21 metals, its reflectance near 633 nm missed the measured one by 4 percentage points in the median, but by 19 to 28 in copper, TiN and AuAl₂, and in an earlier test by 38 in VN."}, "notes": ["The spectrum is that of independent particles, without local fields or spin–orbit coupling. The free electrons' damping isn't calculated, but taken as 0.1 eV. The transitions between bands are smeared by 0.1 eV, and their lifetimes, which would smooth peaks and dips, are left out.", "A reflectance is a flat surface's at normal incidence, and the colour is that of its mirror reflection in daylight. They and ε are means over polarisations. The film is free-standing and has that mean ε, and the sunlight is AM1.5G. The sphere is far smaller than the wavelength, and a value for a range is a mean over photon energy.", "The lowest plasmon is taken as the first energy at which ε₁ rises through zero with an ε₂ under 2, or under 5 if that zero is sharp. The strongest peak of energy loss can lie far higher. Over 8 eV ε₁ often grazes zero, so the plasmon can be many eV wide, and another zero could have counted. Its energy hasn't been tested against measurement."], "structure": {"cell": {"a": 4.212, "b": 5.816, "c": 12.64}, "sites": [["Rh", "2a", 0, 0, 0], ["Rh", "4i", 0, 0, 0.3292], ["Rh", "4j", 0.5, 0, 0.1619], ["Al", "4h", 0, 0.2344, 0.5], ["Al", "8l", 0, 0.2576, 0.1632]], "relaxed_in": "r²SCAN", "starting_structure": "a calculated one from the Alexandria database"}, "values": {"unscreened_plasma_energy_of_free_electrons_eV": 4.4, "least_unscreened_plasma_energy_over_polarisations_eV": 3.32, "polarisation_of_plasmon_and_onset": "along a", "lowest_plasmon_eV": 20.0, "interband_onset_eV": null, "reflectance_percent": {"450 nm": 43, "550 nm": 57, "633 nm": 59, "650 nm": 59}, "permittivity_at_633_nm": {"ε1": -4.4, "ε2": 21}, "interband_ε2": {"0.5 eV": 69, "0.75 eV": 29, "1 eV": 18, "1.25 eV": 19, "1.5 eV": 21, "2 eV": 20, "3 eV": 9.3, "5 eV": 6.3}, "plasmonic_quality_−ε1/ε2_at_633_nm": 0.21, "colour_CIELAB": {"L*": 79, "a*": 1, "b*": 13, "C*": 13}, "sunlight_absorbed_by_an_opaque_piece_percent": 43, "daylight_through_a_10_nm_film_percent": 31, "width_of_hyperbolic_range_eV": 0.0, "absorption_of_a_small_sphere_in_water_um2_per_um3": {"400 to 700 nm": 21, "700 to 1350 nm": 6.3}, "mean_interband_ε2_from_800_to_2500_nm": 27}, "ground_state": {"method": "r²SCAN", "program": "dft", "energy_above_hull_meV_per_atom": 24, "magnetic_order": "none"}, "notes_on_the_results": {"notes": ["The free electrons' plasma energy is 4.40 eV (5.5 along a, 3.3 along b and 4.0 along c). The plasmon is given for light polarised along a, where the crystal conducts best. That polarisation's ε₁ first rises through zero at 1.34 eV, but with an ε₂ of 20 that is too damped to count as a plasmon. The lowest zero that is sharp, or has little loss, is the plasmon at 20.00 eV.", "For light polarised along a, the ε₂ of the transitions between bands is already over 1 at 0.3 eV, the lowest energy that is looked at, so no onset is given. A clear window, in which it stays under 1 just above the plasmon, is looked for only where the plasmon lies under 5 eV.", "At 633 nm, by axis, ε is −7.2 + 17i along a, 0.24 + 23i along b and −6.1 + 22i along c. Depending on the polarisation, it reflects 61% along a, 56% along b and 61% along c, a contrast of 5 points.", "The absorption of a small sphere of it in water has no strong, clear peak between 0.5 and 5 eV, but rises to 47 μm² per μm³ by 5 eV. The sphere's plasmon needs ε₁ near −3.5 and a small ε₂.", "From 1.11 eV to 1.96 eV, ε₁ is negative for one polarisation and positive for another, and that is the widest of several such stretches. But to count as hyperbolic it has to be larger in size than ε₂ in both, and no such range is 0.05 eV wide. Within that stretch it comes nearest at 1.76 eV, where ε is −6.5 + 21i along a, 7.3 + 23i along b and −1.9 + 23i along c."]}, "run_times": {"this_property": ["r²SCAN single point with independent-particle optics (11 atoms, 432 k-points, 74 empty bands): 10 min on 4 vCPUs (AMD EPYC)."]}}